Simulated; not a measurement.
{"formula": "TlAg2InBr6", "space_group": "R3", "property": "effective masses", "method": {"name": "r²SCAN+rVV10 without spin–orbit coupling or phonons, as the bare bands' conductivity masses, averaged over each edge's carriers at 300 K", "program": "The DFT code and BoltzTraP2 26.3.1", "known_error": "In our tests against HSE06 with spin–orbit coupling, r²SCAN's mean masses were 8% off for the electrons of 12 semiconductors and 13% off for the holes of nine, which were mostly too light."}, "notes": ["A carrier's mass is the harmonic mean over directions.", "The distance to the next band is the least at one k-point, among the states within 0.1 eV of the edge.", "Spin–orbit coupling on its heavy atoms can change the masses markedly.", "Coordinates of k are in the reciprocal axes of the conventional cell.", "The remaining notes are on the crystal's structure and ground state.", "r²SCAN+rVV10 puts Cu's and Ag's filled d levels too high, so such a compound's gap is typically 1 to 2 eV too narrow, and can close."], "values": {"electron_mass_mₑ": 1.0, "electron_masses_by_direction_mₑ": {"in the ab plane": 0.82, "along c": 2.0}, "electron_density_of_states_mass_mₑ": 0.97, "effective_density_of_conduction_states_at_300_K_per_cm3": 2.4e+19, "conduction_bottom_at": "zone-boundary point k = (0, 0, 1.5)", "distance_to_the_next_conduction_band_eV": 1.51, "hole_mass_mₑ": 1.3, "hole_masses_by_direction_mₑ": {"in the ab plane": 1.5, "along c": 0.98}, "hole_density_of_states_mass_mₑ": 3.7, "effective_density_of_valence_states_at_300_K_per_cm3": 1.8e+20, "valence_top_at": "zone-boundary point k = (0, 0.5, 1)", "distance_to_the_next_valence_band_eV": 0.0}, "structure": {"cell": {"a": 7.158, "c": 20.07}, "sites": [["Tl", "3a", 0, 0, 0], ["Ag", "3a", 0, 0, 0.1777], ["Ag", "3a", 0, 0, 0.7025], ["In", "3a", 0, 0, 0.5185], ["Br", "9b", 0.0141, 0.3225, 0.4449], ["Br", "9b", 0.0727, 0.7297, 0.2677]], "relaxed_in": "r²SCAN+rVV10", "starting_structure": "a calculated one from the Alexandria database"}, "ground_state": {"method": "r²SCAN+rVV10", "program": "dft", "energy_above_hull_meV_per_atom": 41, "magnetic_order": "none"}, "run_times": {"this_property": ["r²SCAN+rVV10 single point with band energies (10 atoms, 50 k-points, bands at 36 k-points): 24 s on 4 vCPUs (Intel Xeon).", "r²SCAN+rVV10 single point with band energies, 4 runs (10 atoms, 50 k-points): from 14 s (bands at 274 k-points) to 27 s (bands at 320 k-points) on 16 vCPUs (Intel Xeon), summing to 80 s.", "BoltzTraP2, band interpolation and Boltzmann transport (10 atoms, 3 bands, 535 irreducible k-points): 3 s on 4 vCPUs (AMD EPYC).", "Together these used 23 vCPU-minutes."]}}